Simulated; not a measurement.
{"formula": "C9H11ClN2O", "space_group": "P-1", "property": "refractive index and optical absorption", "method": {"name": "r²SCAN+rVV10 by independent particles, moved to HSE06's gap, without excitons, local fields, phonons or spin–orbit coupling", "program": "dft", "known_error": "In our tests on three crystals of molecules or rare-gas atoms the refractive index was 6 to 9% too high, partly because their relaxed cells are denser than the measured ones."}, "notes": ["Local fields, which are strong in a molecule or a molecular ion, would lower the index most along its bonds, and can halve the birefringence, though they hardly changed a carbonate's.", "The onsets rest on HSE06's gap, which is too narrow in such crystals, and leave out excitons, which lower a real edge and so take back much of that error, or reverse it. In our two tests, that gap lay 0.3 and 0.4 eV above the measured edge of absorption.", "Coordinates of k are in the reciprocal axes of the conventional cell.", "The remaining notes are on the crystal's structure and ground state.", "In a crystal of molecules, the gap in r²SCAN+rVV10 was typically 35 to 45% narrower than by G₀W₀ in our tests."], "structure": {"cell": {"a": 6.96, "b": 8.782, "c": 8.856, "alpha": 108.49, "beta": 102.97, "gamma": 106.05}, "sites": [["C", "2i", -0.0126, 0.1791, 0.199], ["C", "2i", -0.0031, 0.2206, 0.061], ["C", "2i", 0.0901, 0.3062, 0.3626], ["C", "2i", 0.1076, 0.3902, 0.087], ["C", "2i", 0.2001, 0.4774, 0.389], ["C", "2i", 0.2067, 0.5192, 0.2497], ["C", "2i", 0.3116, 0.6105, 0.5593], ["C", "2i", 0.4765, 0.7448, 0.8379], ["C", "2i", 0.4849, 0.8675, 0.7738], ["H", "2i", 0.079, 0.8789, 0.067], ["H", "2i", 0.0991, 0.9525, 0.8193], ["H", "2i", 0.0849, 0.2723, 0.4696], ["H", "2i", 0.0755, 0.8754, 0.351], ["H", "2i", 0.1208, 0.4209, -0.0201], ["H", "2i", 0.2484, 0.0394, 0.4981], ["H", "2i", 0.2963, 0.65, 0.2682], ["H", "2i", 0.341, 0.4685, 0.7112], ["H", "2i", 0.3413, 0.8397, 0.5204], ["H", "2i", 0.4482, -0.0067, 0.1661], ["H", "2i", 0.4599, 0.2454, 0.0349], ["O", "2i", 0.2302, 0.9348, 0.4034], ["N", "2i", 0.368, 0.587, 0.703], ["N", "2i", 0.3836, 0.7818, 0.6021], ["Cl", "2i", 0.2779, 0.2289, 0.7374]], "relaxed_in": "r²SCAN+rVV10", "starting_structure": "a measured one from the Crystallography Open Database"}, "values": {"refractive_index_at_long_wavelengths": 1.78, "electronic_permittivity": 3.18, "refractive_index_at_589_nm": 1.84, "refractive_index_at_589_nm_by_polarisation": {"at 8° from a": 1.55, "at 32° from b": 1.85, "at 49° from c": 2.08}, "birefringence_at_long_wavelengths": 0.441, "birefringence_at_589_nm": 0.532, "abbe_number": 17, "onset_of_direct_absorption_at_1_per_μm_eV": 3.95, "onset_above_band_gap_eV": 0.28, "onset_of_direct_absorption_at_10_per_μm_eV": 4.05, "direct_absorption_at_589_nm_per_μm": 0, "efficiency_of_an_ideal_solar_cell_0.5_μm_thick_by_direct_absorption_percent": 0.2}, "ground_state": {"method": "r²SCAN+rVV10", "program": "dft", "energy_above_hull_meV_per_atom": 156, "magnetic_order": "none"}, "notes_on_the_results": {"notes": ["Every transition is moved up by 0.70 eV, which makes the least direct gap 3.69 eV, as in HSE06. That is also its band gap, to within 0.02 eV.", "The transition across r²SCAN+rVV10's least direct gap, at the zone-boundary point k = (0, 0, 0.5), is forbidden or nearly so: its Kane energy 2|p|²/m is under 0.01 eV. The first transition at that point whose mean Kane energy is 1 eV or more lies 0.35 eV higher.", "Some polarisation reaches 1 per μm at 3.83 eV, and at 4.75 eV all of them do, a spread of 0.92 eV. The first polarisation lies at 41° from c and the last at 30° from a, 70° apart.", "Up to 11 eV, the mean ε₂, smoothed by 0.1 eV, has peaks of 4.3 at 4.5 eV, 2.5 at 6.2 eV, 1.8 at 7.3 eV and 1.9 at 9.0 eV.", "The remaining notes are on the crystal's structure and ground state.", "Its volume ends 7% smaller than in the measured structure from which it began. The calculation leaves out thermal and zero-point expansion."]}, "run_times": {"this_property": ["HSE06 single point with band energies (48 atoms, 36 k-points, bands at 6 k-points): 31 s on 32 vCPUs (AMD EPYC).", "r²SCAN+rVV10 single point with independent-particle optics (48 atoms, 36 k-points, 184 bands, k·p interpolation between the k-points): 37 s on 16 vCPUs (AMD EPYC).", "r²SCAN+rVV10 single point with independent-particle optics (48 atoms, 36 k-points, 1 k-point for the optics, 67 empty bands): 20 s on 16 vCPUs (AMD EPYC).", "Together these used 32 vCPU-minutes."]}}